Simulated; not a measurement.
{"formula": "BaHgS2", "space_group": "Pmc2_1", "property": "an insulator's quasiparticle gap, as photoemission measures it", "method": {"name": "G₀W₀, starting from the crystal as relaxed in r²SCAN+rVV10", "program": "dft", "settings": {"start": "PBE"}, "as_run": ["G₀W₀ from PBE, by the DFT code, on the structure that r²SCAN+rVV10 relaxed in the DFT code, with the screening's full dependence on frequency and without spin–orbit coupling or phonons."], "by_quantity": ["band gap, least direct gap: G₀W₀ from PBE"], "in_general": "One step of many-body perturbation theory corrects a starting functional's band edges for screened exchange and correlation. Excitons, phonons and spin–orbit coupling, which usually lower absorption edges, are left out. Started from r²SCAN it averaged 0.1 eV above 24 simple solids' measured gaps, and started from HSE06 0.3, scattering by 0.2. From r²SCAN, shallow filled d levels left gaps too narrow, by 1.4 eV in CuCl and 0.5 in ZnO, probably partly because our basis is incomplete. The DFT code calculates the quasiparticle levels. Our own scripts extrapolate them in plane waves and k-points, interpolate the corrections onto the crystal's denser bands, and for heavy atoms may estimate spin–orbit coupling from its effect in r²SCAN.", "caveats": ["One step of GW depends on its start. From PBE it usually leaves gaps too narrow, most with shallow filled d levels, or where it more than doubles PBE's gap."]}, "notes": ["G₀W₀ from PBE, by the DFT code, on the structure that r²SCAN+rVV10 relaxed in the DFT code, with the screening's full dependence on frequency and without spin–orbit coupling or phonons."], "caution": "Some of these results are doubtful; see the notes after them.", "values": {"band_gap_by_G₀W₀_from_PBE_in_eV": 2.02, "least_direct_gap_by_G₀W₀_from_PBE_in_eV": 2.08, "excess_of_the_least_direct_gap_over_the_band_gap_by_G₀W₀_from_PBE_in_eV": 0.06}, "structure": {"cell": {"a": 4.218, "b": 14.363, "c": 7.337}, "sites": [["Ba", "2a", 0, 0.1015, 0], ["Ba", "2a", 0, 0.3911, 0.3221], ["Hg", "2b", 0.5, 0.142, 0.5035], ["Hg", "2b", 0.5, 0.3523, 0.8395], ["S", "2a", 0, 0.2234, 0.6155], ["S", "2b", 0.5, 0.0159, 0.2745], ["S", "2b", 0.5, 0.262, 0.1067], ["S", "2b", 0.5, 0.4688, 0.6142]], "relaxed_in": "r²SCAN+rVV10", "starting_structure": "a measured one from the Crystallography Open Database"}, "notes_on_the_results": {"notes": ["Band gap by G₀W₀: 2.02 eV, indirect, from a point near k = (0.1, 0, 0) to the zone-boundary point k = (0, 0.5, 0). At their nearest, the two edges' k-points lie 0.26 Å⁻¹ apart. The least direct gap is 2.08 eV, at the zone-boundary point k = (0, 0.5, 0). Here k is in the reciprocal axes of the conventional cell.", "In PBE, G₀W₀'s two edge states lie 1.21 eV apart. With bare exact exchange in place of PBE's exchange and correlation they would lie 6.6 eV apart, so screening takes back 4.6 eV. The quasiparticles' weights Z are 0.74 at the top and 0.77 at the bottom.", "Convergence: 30 k-points, with the screening and the empty bands cut off at 100 eV, give an unconverged 2.00 eV. Extrapolating the mesh, from 18 and 30 points, changes that by −0.02 eV. Extrapolating the basis, by runs with harder PAW files and cutoffs of up to 260 eV on a coarser mesh, and by a remainder that is fitted to higher cutoffs in small cells, changes it by +0.04 eV. An edge lies between the mesh's points, where the correction is interpolated. The numerical error is about ±0.07 eV, mostly from the basis.", "Spin–orbit coupling changes r²SCAN's gap by under 0.02 eV."], "on_the_method": {"caveats": ["An edge lies between the mesh's points, where the correction is interpolated. The numerical error is about ±0.07 eV, mostly from the basis."], "uncertainty_of_the_calculation": {"band gap": "0.07 eV"}}}, "run_times": {"this_calculation": ["G₀W₀@PBE quasiparticle energies with their ground state, 2 runs (16 atoms): 3.1 min (2 k-points, 2,223 bands, 165 eV screening cutoff) and 14 min (18 k-points, 1,093 bands, 100 eV screening cutoff) on 16 vCPUs (AMD EPYC).", "G₀W₀@PBE quasiparticle energies with their ground state, 2 runs (16 atoms): 9.7 min (2 k-points, 4,316 bands, 260 eV screening cutoff) and 17 min (30 k-points, 1,093 bands, 100 eV screening cutoff) on 60 vCPUs (AMD EPYC).", "G₀W₀@PBE quasiparticle energies with their ground state, 2 runs (16 atoms, 2 k-points): 1.9 min (1,093 bands, 100 eV screening cutoff) and 7.2 min (1,170 bands, 105 eV screening cutoff) on 4 vCPUs (AMD EPYC).", "r²SCAN+rVV10 single point with band energies (16 atoms, 24 k-points, bands at 15 k-points): 23 s on 4 vCPUs (AMD EPYC).", "r²SCAN single point, 2 runs (16 atoms): 15 s (24 k-points) and 32 s (84 k-points) on 4 vCPUs (AMD EPYC).", "r²SCAN single point with band energies (16 atoms, 24 k-points, bands at 44 k-points): 10 s on 16 vCPUs (AMD EPYC).", "r²SCAN single point with band energies, 3 runs (16 atoms, 24 k-points): from 18 s (bands at 8 k-points) to 18 s (bands at 2 k-points) on 4 vCPUs (AMD EPYC), summing to 54 s.", "r²SCAN+SOC single point with band energies (16 atoms, 24 k-points, with a search for the band edges over many further k-points): 35 s on 16 vCPUs (AMD EPYC).", "Together these used 32 vCPU-hours."]}}